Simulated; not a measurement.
{"formula": "MnAlIrO6", "space_group": "P-31c", "property": "band gap", "method": {"name": "HSE06, without phonons or spin–orbit coupling", "program": "dft", "known_error": "In our tests HSE06 and r²SCAN disagreed on which magnets are half-metals, as on Co₂MnSi and Co₂FeSi, and we have no test of one spin's gap against measurement."}, "notes": ["HSE06 exaggerates a metal's splitting of the spins, and can make a half-metal of one that really has no such gap, or no moments.", "The calculation keeps the crystal's symmetry, so it could miss a gap that needs orbitals or charges to order, or atoms to pair.", "Spin–orbit coupling, which is left out, can open a gap in a partly filled 4d or 5d shell.", "An atomic sphere holds only a third to three quarters of a 4d or 5d ion's spin.", "The remaining notes are on the crystal's structure and ground state.", "The magnetic orders were compared without spin–orbit coupling, which is strong on Ir, and can change which is lowest.", "r²SCAN+U can choose the wrong magnetic order, or give one to a crystal that really has none."], "caution": "The crystal's structure or ground state is in some doubt; see the notes after the results.", "structure": {"cell": {"a": 4.855, "c": 8.414}, "sites": [["Mn", "2b", 0, 0, 0], ["Al", "2c", "1/3", "2/3", 0.25], ["Ir", "2d", "2/3", "1/3", 0.25], ["O", "12i", 0.0103, 0.3425, 0.1271]], "relaxed_in": "r²SCAN+U (U = 1.7 eV on Mn)", "starting_structure": "a calculated one from the Alexandria database"}, "values": {"band_gap_eV": 0.0, "gap_of_one_spin_eV": 3.26, "sizes_of_the_largest_moments_within_atomic_spheres_μB": {"Mn": 2.96, "Ir": 0.88, "O": 0.17}}, "ground_state": {"method": "r²SCAN+U", "program": "dft", "energy_above_hull_meV_per_atom": 121, "band_gap_eV": 0.0, "band_gap_with_spin_orbit_eV": 0.0, "magnetic_order": "ferrimagnetic"}, "notes_on_the_results": {"notes": ["The valence and conduction bands overlap, by at least 0.38 eV.", "It is a half-metal in HSE06: the minority spin has a gap of 3.26 eV, with the Fermi level about 0.8 eV above the gap's lower edge.", "In r²SCAN+U it is a half-metal too.", "The remaining notes are on the crystal's structure and ground state.", "The crystal comes out as a metal with its U, which suits insulators: a U favours moments, and an order of charges or orbitals that would open a gap can be missed."]}, "run_times": {"this_property": ["HSE06 single point with band energies, 2 runs (18 atoms, 144 k-points, bands at 9 k-points, spin-polarised): 1.7 to 2.3 min each on 16 vCPUs (AMD EPYC).", "PBEsol+U single point, 7 runs (18 atoms, 18 k-points, spin-polarised): 6 to 10 s each on 4 vCPUs (AMD EPYC), summing to 57 s.", "PBEsol+U search for the lowest filling of the orbitals (18 atoms, 18 k-points, spin-polarised, light settings): 12 s on 4 vCPUs (AMD EPYC).", "Together these used 70 vCPU-minutes."]}}